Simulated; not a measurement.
{"formula": "KInSe", "space_group": "Cmcm", "property": "spin–orbit splittings at the band edges", "method": {"name": "r²SCAN with spin–orbit coupling", "program": "dft", "known_error": "In our tests on 11 semiconductors with no atom heavier than tellurium, r²SCAN's split-off energies were typically 5% under the measured ones (in Carrier and Wei, arXiv:cond-mat/0403409), while its gaps are usually too narrow, and its spin splittings have had only one test against measurement (Sakano et al., arXiv:1205.3005)."}, "notes": ["The bands, and so the gap, were made self-consistent with spin–orbit coupling, with no atom moved.", "The crystal has an inversion, which with time reversal keeps every level twofold, so no band's spins are split.", "Coordinates of k are in the reciprocal axes of the conventional cell."], "caution": "The crystal's structure or ground state is in some doubt; see the notes after the results.", "values": {"r²SCAN_gap_without_the_coupling_eV": 0.28, "r²SCAN_gap_with_the_coupling_eV": 0.28, "valence_top_at": "zone-boundary point k = (0, 1, 0)", "conduction_bottom_at": "Γ", "valence_spin_splitting_meV": 0, "valence_spin_splitting_coefficient_α_eV_Å": 0, "conduction_spin_splitting_meV": 0, "conduction_spin_splitting_coefficient_α_eV_Å": 0}, "structure": {"cell": {"a": 4.001, "b": 17.696, "c": 5.226}, "sites": [["K", "4c", 0, 0.1736, 0.25], ["In", "4c", 0, 0.9662, 0.25], ["Se", "4c", 0, 0.3605, 0.25]], "relaxed_in": "r²SCAN+rVV10", "starting_structure": "a guess, made by putting other elements into another crystal's structure, and relaxing or resizing it with learned potentials"}, "ground_state": {"method": "r²SCAN+rVV10", "program": "dft", "energy_above_hull_meV_per_atom": 0, "magnetic_order": "none"}, "notes_on_the_results": {"notes": ["Without the coupling, neither edge is a threefold level that lies clear of the other bands, so no split-off energy is given.", "The remaining notes are on the crystal's structure and ground state.", "In r²SCAN+rVV10, a gap as narrow as this crystal's is often half the real one, or less."]}, "run_times": {"this_property": ["r²SCAN single point, 2 runs (6 atoms): 4 s (60 k-points) and 6 s (216 k-points) on 4 vCPUs (AMD EPYC).", "r²SCAN single point with band energies, 3 runs (6 atoms, 120 k-points): from 5 s (bands at 8 k-points) to 17 s (bands at 126 k-points) on 4 vCPUs, summing to 27 s.", "r²SCAN+SOC single point with band energies (6 atoms, 80 k-points, with a search for the band edges over many further k-points): 5 s on 16 vCPUs (Intel Xeon).", "Together these used 3.8 vCPU-minutes."]}}